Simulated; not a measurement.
{"formula": "Hf", "space_group": "P6_3/mmc", "property": "plasma frequency and Fermi velocity", "method": {"name": "r²SCAN", "program": "The DFT code and BoltzTraP2 26.3.1", "known_error": "In our tests on 28 metals, its plasma frequencies missed the measured ones by 13% in the median and were mostly too high, most of all in the magnets Fe and FeSn, at 1.7 and 2.6 times the measured."}, "notes": ["BoltzTraP2 interpolated the bands from 192 irreducible k-points. The sums over the Fermi surface are at 300 K, without spin–orbit coupling. The plasma frequency is Drude's, unscreened. All electrons are taken to have one mean free path λ, which isn't calculated. Correlations that make electrons heavier are left out.", "The remaining notes are on the crystal's structure and ground state.", "A crystal with this formula and space group has been made, but this one began from another, predicted structure, and needn't have the same arrangement of atoms."], "structure": {"cell": {"a": 3.193, "c": 10.196}, "sites": [["Hf", "2a", 0, 0, 0], ["Hf", "2c", "1/3", "2/3", 0.25]], "relaxed_in": "r²SCAN", "starting_structure": "a calculated one from the Alexandria database"}, "values": {"plasma_frequency_eV": 4.35, "rms_fermi_velocity_1e5_m_per_s": 3.96, "resistivity_times_mean_free_path_1e-16_ohm_m2": 10.8, "lowest_plasma_frequency_eV": 4.31, "highest_plasma_frequency_eV": 4.37, "resistivity_times_mean_free_path_along_best_axis_1e-16_ohm_m2": 10.4, "resistivity_times_mean_free_path_along_worst_axis_1e-16_ohm_m2": 11.0}, "ground_state": {"method": "r²SCAN", "program": "dft", "energy_above_hull_meV_per_atom": 55, "magnetic_order": "none"}, "notes_on_the_results": {"notes": ["The plasma frequency is 4.37 eV in the ab plane and 4.31 along c, with a root mean square of 4.35.", "The resistivity times λ is 11.0 × 10⁻¹⁶ Ω m² in the ab plane and 10.4 along c, with a harmonic mean of 10.8.", "The remaining notes are on the crystal's structure and ground state.", "Another structure of this formula, a measured one (COD 1539076) in space group P6_3/mmc too but with its atoms arranged differently, lies 55 meV per atom below the crystal."]}, "run_times": {"this_property": ["r²SCAN single point with band energies, 3 runs (4 atoms, 576 k-points): from 10 s (bands at 81 k-points) to 23 s (bands at 320 k-points) on 4 vCPUs (AMD EPYC), summing to 45 s.", "BoltzTraP2, band interpolation and Boltzmann transport, 2 runs (4 atoms, 8 bands): 5 s (81 irreducible k-points) and 5 s (192 irreducible k-points) on 4 vCPUs (Intel Xeon).", "Together these used 3.7 vCPU-minutes."]}}